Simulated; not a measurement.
{"formula": "TiNbN", "space_group": "Pmmn", "property": "relaxed structure and formation energy", "method": {"name": "r²SCAN", "program": "dft", "known_error": "On compounds other than oxides and halides in our tests, it missed measured formation enthalpies by 0.06 eV per atom and volumes by 1.6% on average. Its competing phases and elements may have used any of our builds. Put on one zero, their energies agreed within 0.13 meV per atom in nine of ten, but about one magnetic run in fifty ended in another state."}, "notes": ["A learned potential took the relaxation's first steps, and DFT finished it. No distortion of lower symmetry was looked for, except any that an order of spins or orbitals brings, so the crystal may be unstable against one.", "The hull is built from a list of measured and predicted phases of these elements, in the same method. Most of those were relaxed by a learned potential and then loosely by DFT, which in a few left the potential's cell as it was.", "In our tests the cohesive energies of 22 transition metals missed by 0.4 eV per atom on average, and a compound carries its elements' errors in proportion.", "The states at the Fermi level are averaged over about 0.1 eV.", "The formation energy is relative to ω-Ti (lower in r²SCAN than its usual form), bcc Nb and N₂ molecules.", "Our list of phases has no other structure of this formula, so none was compared."], "values": {"formation_energy_eV_per_atom": -1.231, "energy_above_hull_meV_per_atom": 77, "cohesive_energy_eV_per_atom": 6.53, "band_gap_eV": 0.0, "states_at_fermi_level_per_eV_per_atom": 0.49, "unenhanced_sommerfeld_coefficient_mJ_per_K2_per_mol_of_atoms": 1.16, "density_g_per_cm3": 6.65, "volume_Å3_per_atom": 12.88, "magnetic_order": "none", "dimensions_of_bonding": 3, "is_polar": false, "nearest_neighbours_Å": {"Ti–N": 2.06, "Nb–N": 2.19}, "neighbours": {"Ti": "4 N (2 at 2.06 and 2 at 2.07 Å), 6 Ti (4 at 2.90 and 2 at 3.01 Å) and 6 Nb (1 at 3.00, 4 at 3.04 and 1 at 3.19 Å)", "Nb": "2 N at 2.19 Å (87° apart), 6 Nb (4 at 2.99 and 2 at 3.01 Å) and 6 Ti (1 at 3.00, 4 at 3.04 and 1 at 3.19 Å)", "N": "4 Ti (2 at 2.06 and 2 at 2.07 Å) and 2 Nb at 2.19 Å [NTi₄Nb₂ octahedron, angles 87 to 94°]"}, "lowest_mixture_of_other_formulas": [{"formula": "Ti6N5", "space_group": "C2/m", "share_of_atoms": 0.611, "formation_energy_eV_per_atom": -1.854, "structure_is_from": "Alexandria"}, {"formula": "Nb", "share_of_atoms": 0.222}, {"formula": "Nb2N", "space_group": "P-31m", "share_of_atoms": 0.167, "formation_energy_eV_per_atom": -1.052, "structure_is_from": "the Materials Project"}], "energy_above_that_mixture_meV_per_atom": 77}, "structure": {"origin_choice": 2, "cell": {"a": 3.006, "b": 4.146, "c": 6.199}, "sites": [["Ti", "2a", 0.25, 0.25, 0.1096], ["Nb", "2a", 0.25, 0.25, 0.625], ["N", "2b", 0.25, 0.75, 0.1181]], "relaxed_in": "r²SCAN", "before_relaxation": {"source": "a calculated one from the Alexandria database", "space_group": "Pmmn", "origin_choice": 2, "cell": {"a": 3.02, "b": 4.194, "c": 6.191}, "sites": [["Ti", "2a", 0.25, 0.25, 0.1082], ["Nb", "2a", 0.25, 0.25, 0.6238], ["N", "2b", 0.25, 0.75, 0.1196]]}}, "notes_on_the_results": {"notes": ["Through its 4 N, Ti shares edges with 4 Ti, and corners with 4 Ti (Ti–N–Ti 94 to 177°). That count leaves out Nb.", "No lower state came from starting with parallel or opposed spins."]}, "run_times": {"relaxation_and_ground_state": ["The learned potential PET-MAD, first guess at the structure, which DFT may not use (6 atoms): 9 s on 4 vCPUs (Intel Xeon).", "r²SCAN single point, 9 runs: from 11 s (6 atoms, 384 k-points, light settings) to 45 s (12 atoms, 192 k-points, spin-polarised, light settings) on 4 vCPUs (Intel Xeon), summing to 3.4 min.", "r²SCAN single point, 2 runs (12 atoms, 192 k-points, spin-polarised, light settings): 9 to 13 s each on 16 vCPUs (Intel Xeon).", "r²SCAN relaxation (6 atoms, 490 k-points, 6 steps): 25 s on 4 vCPUs (Intel Xeon).", "r²SCAN relaxation (6 atoms, 1,056 k-points, 5 steps): 15 s on 16 vCPUs (Intel Xeon).", "r²SCAN single point with band energies (6 atoms, 560 k-points, bands at 462 k-points): 8 s on 16 vCPUs (Intel Xeon).", "Together these used 28 vCPU-minutes."]}}